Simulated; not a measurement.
{"material": "amorphous SiO₂/largely crystalline HfO₂ with an oxide layer of 75% La and 25% Li", "family": "dipole layers between amorphous silica and largely crystalline hafnia", "design": {"dopant": "La", "codopant": "Li", "share": 25}, "added_cations_1e14_per_cm2": {"La": 5.44, "Li": 1.81}, "method": "Learned potentials made this structure. NEP89 quenched the two films, and PET-MAD relaxed them, and then, with every mass set to 25 u, melted the middle of the stack at 5000 K, held it at 3200 K for 4.5 ps, cooled it to 1400 K in 9 ps and then to 100 K, and relaxed it. r²SCAN at 500 eV (PAW, Γ point, dipole correction) then relaxed it for up to 12 steps, towards 0.12 eV/Å. Atoms tagged 0 stayed where the potentials put them, and those tagged 2 moved as one body. The undoped stacks' and crystalline oxides' values were calculated beforehand in the DFT code, with the same PAW files. A threshold shift is the vacuum step of a blank, which is the same stack with a layer of HfO₂, less this stack's.", "check_against_measurements": "This method missed its check: for six elements, differences between mean shifts were 0.32 V off, where 0.25 was allowed and predicting no change gives 0.44. That supports a large change's direction, and not its size. The other quantities are unchecked. No measured shift was compared for Li.", "limits": "There is no silicon channel, gate metal or fixed charge, and the layer was put at the interface by hand. The potentials have no explicit long-range electrostatics. PET-MAD's energies favour large dipoles more than r²SCAN's do, so it probably exaggerates differences between layers. The slab's free faces can set its gap. The melt's height is fixed by an assumed volume for each oxide, which the added thickness mostly repeats.", "note": "This is one small glass. Its step scatters from glass to glass by 0.6 to 1.2 V, depending on the layer, so only the mean of many is a prediction. A state's shares are as the DFT code divides it among the atoms, and another division would give other shares.", "zero_of_the_shifts": "The blank only adds HfO₂ to HfO₂, which should shift nothing, yet its vacuum step lies 0.26 ± 0.05 V from that of the stack with no layer, for an unknown cause. So the zero of these shifts is unsure by about that much, and those from the blank were mostly more negative than the measured ones.", "threshold_shift_of_all_cells_V": {"mean": -0.738, "standard_error": 0.068, "cells": 127, "mean_from_the_stack_with_no_layer": -0.471}, "r2SCAN": {"vacuum_step_hafnia_less_silica_eV": -0.367, "slab_gap_eV": 4.155, "highest_filled_state_shares": {"O": 0.96, "Si": 0.0, "Hf": 0.04, "La": 0.0, "Li": 0.0}, "lowest_empty_state_shares": {"O": 0.5, "Si": 0.06, "Hf": 0.08, "La": 0.35, "Li": 0.01}, "threshold_shift_V": -0.429, "largest_force_left_eV_per_angstrom": 0.087, "dopants": {"La": {"effective_coordination_number": 5.46, "oxygen_bond_angstrom": 2.445, "share_of_its_oxygens_on_Si": 0.26, "share_of_its_oxygens_on_Hf": 0.74}, "Li": {"effective_coordination_number": 3.36, "oxygen_bond_angstrom": 1.984, "share_of_its_oxygens_on_Si": 0.75, "share_of_its_oxygens_on_Hf": 0.38}}, "Si_O_Si_bridges": 43, "oxygens_on_one_Si": 10, "O_O_bonds": 0}, "structure_from_the_learned_potentials": {"cell_angstrom": [10.5, 10.5, 29.0], "elements": "O Si O O Si O O O Si O O O Si Si O O Si O O Si Si Si O O O O O O O Si Si O O Si O Si Si O Si O O O O O O O Si O O Si O Si O Si O Si O O O Si O O O Si O O Si Si O O O O O O Hf O O Hf O Hf O Hf O O Hf O O O O O O Hf O O Hf Hf O O Hf O Hf O O O O O O Hf Hf Hf O Hf O Hf Hf O Hf O O O O Hf O O O Hf Hf O O Hf O O O Hf O O Hf O O O Hf O O O La O La O O La O La O O La Li O O Li O O La", "tags": "111010011110011110000000011011011100110100001000111110100110100100001011222122221211212122112121111122112111112221121122112212211222121112221221111111111111111111", "positions_angstrom": [[9.78, 0.065, 12.873], [0.086, 9.832, 11.679], [5.984, 6.162, 9.177], [5.727, 4.44, 7.349], [4.648, 8.106, 11.75], [9.86, 3.636, 5.95], [4.069, 10.345, 7.688], [7.8, 7.778, 10.554], [0.643, 3.485, 10.96], [6.839, 3.717, 9.62], [1.503, 0.128, 11.412], [3.89, 1.062, 5.346], [5.192, 7.603, 6.134], [2.553, 1.376, 11.422], [0.879, 4.609, 9.844], [3.252, 5.708, 9.126], [1.644, 5.932, 9.255], [2.062, 2.992, 5.698], [9.553, 6.292, 6.108], [6.739, 4.906, 8.507], [4.602, 10.347, 6.143], [10.162, 10.208, 6.575], [0.714, 2.523, 7.886], [4.682, 3.587, 5.261], [3.867, 2.398, 7.604], [7.828, 2.947, 13.297], [3.438, 1.36, 12.787], [0.279, 1.008, 5.778], [8.678, 2.014, 8.828], [8.576, 8.688, 9.45], [3.622, 2.554, 5.984], [4.412, 7.924, 10.138], [2.036, 2.937, 11.552], [7.506, 7.16, 12.05], [6.201, 0.14, 6.31], [4.479, 6.776, 8.977], [1.65, 7.237, 11.995], [0.147, 2.009, 10.394], [4.22, 1.172, 8.63], [3.389, 1.2, 10.03], [7.399, 4.626, 5.373], [4.439, 8.884, 5.436], [8.222, 4.952, 7.82], [5.248, 6.187, 5.339], [5.815, 1.392, 8.998], [1.017, 6.368, 7.815], [5.783, 4.693, 5.757], [9.318, 7.638, 8.443], [1.467, 7.076, 10.385], [8.667, 4.283, 12.948], [3.168, 7.696, 12.394], [3.224, 1.981, 14.398], [5.082, 9.507, 12.393], [8.778, 4.847, 6.274], [0.539, 8.398, 12.324], [7.301, 9.563, 6.813], [8.658, 9.953, 6.034], [9.378, 4.656, 14.375], [8.038, 5.596, 12.223], [10.303, 7.266, 7.199], [7.389, 1.486, 11.05], [10.142, 0.188, 8.13], [4.367, 7.405, 7.504], [7.205, 2.105, 9.575], [7.586, 9.566, 8.416], [0.325, 8.695, 6.545], [10.347, 1.604, 8.897], [0.586, 2.57, 6.27], [9.984, 3.774, 12.044], [6.732, 8.081, 6.411], [9.641, 9.584, 10.365], [8.124, 8.13, 13.173], [8.81, 9.463, 21.724], [5.31, 6.741, 21.923], [1.811, 8.215, 23.309], [5.693, 0.876, 18.0], [3.552, 1.819, 23.733], [0.057, 0.378, 22.203], [5.303, 4.211, 21.727], [0.057, 5.627, 22.21], [8.46, 6.112, 18.005], [5.312, 8.214, 23.314], [3.536, 8.329, 15.901], [1.266, 5.883, 12.775], [7.058, 0.377, 22.21], [1.322, 8.688, 17.935], [7.056, 1.816, 23.738], [2.746, 5.656, 15.265], [0.06, 9.51, 23.676], [1.808, 6.74, 21.921], [10.164, 3.329, 19.215], [8.697, 7.277, 19.64], [1.807, 1.491, 21.917], [2.152, 6.166, 17.988], [8.804, 2.963, 23.314], [1.994, 7.264, 19.545], [0.902, 8.489, 14.958], [6.607, 6.089, 15.261], [8.545, 5.925, 15.984], [8.559, 7.915, 15.71], [1.805, 2.962, 23.31], [7.063, 9.51, 23.686], [8.634, 1.044, 18.004], [7.058, 0.638, 20.141], [3.56, 7.07, 23.733], [9.074, 8.959, 18.578], [6.071, 9.056, 17.079], [5.19, 7.181, 19.643], [9.618, 9.126, 14.511], [1.87, 7.285, 16.343], [0.057, 1.816, 23.734], [3.558, 5.627, 22.208], [8.809, 6.741, 21.922], [6.88, 4.666, 18.502], [5.443, 1.996, 19.587], [8.807, 1.494, 21.921], [1.118, 4.855, 14.467], [7.075, 5.915, 20.147], [3.562, 9.513, 23.685], [0.061, 7.068, 23.737], [4.636, 2.778, 14.608], [8.886, 2.039, 19.791], [5.315, 9.461, 21.728], [5.308, 1.49, 21.924], [7.2, 3.156, 19.757], [8.811, 8.214, 23.311], [7.057, 5.626, 22.211], [10.49, 0.681, 19.995], [5.501, 6.118, 18.004], [3.557, 0.377, 22.207], [7.048, 4.259, 23.688], [1.814, 9.462, 21.724], [5.854, 7.074, 12.235], [5.304, 2.965, 23.313], [3.646, 1.182, 19.983], [7.562, 4.026, 16.681], [7.191, 9.93, 18.438], [8.799, 4.213, 21.73], [7.062, 7.067, 23.739], [1.805, 4.212, 21.727], [0.042, 10.333, 17.924], [0.05, 4.259, 23.684], [3.553, 4.262, 23.685], [9.83, 0.042, 15.949], [1.754, 2.602, 19.533], [0.074, 6.686, 20.082], [3.658, 10.166, 17.484], [3.723, 8.452, 19.233], [1.61, 1.036, 17.814], [5.988, 1.168, 12.853], [5.09, 3.545, 18.298], [6.138, 8.376, 14.979], [3.162, 0.624, 15.243], [3.546, 6.03, 20.189], [8.282, 1.888, 15.695], [8.958, 1.686, 12.052], [0.216, 5.956, 15.913], [1.935, 2.998, 14.498], [2.604, 9.43, 14.569], [7.16, 0.276, 14.612], [6.855, 8.382, 19.69], [4.819, 4.757, 16.024]]}, "structure_after_r2SCAN": {"cell_angstrom": [10.5, 10.5, 29.0], "elements": "O Si O O Si O O O Si O O O Si Si O O Si O O Si Si Si O O O O O O O Si Si O O Si O Si Si O Si O O O O O O O Si O O Si O Si O Si O Si O O O Si O O O Si O O Si Si O O O O O O Hf O O Hf O Hf O Hf O O Hf O O O O O O Hf O O Hf Hf O O Hf O Hf O O O O O O Hf Hf Hf O Hf O Hf Hf O Hf O O O O Hf O O O Hf Hf O O Hf O O O Hf O O Hf O O O Hf O O O La O La O O La O La O O La Li O O Li O O La", "tags": "111010011110011110000000011011011100110100001000111110100110100100001011222122221211212122112121111122112111112221121122112212211222121112221221111111111111111111", "positions_angstrom": [[9.818, 0.107, 12.812], [0.1, 9.854, 11.624], [5.982, 6.159, 9.168], [5.727, 4.44, 7.349], [4.663, 8.154, 11.724], [9.86, 3.636, 5.95], [4.069, 10.345, 7.688], [7.78, 7.787, 10.522], [0.642, 3.5, 10.915], [6.837, 3.717, 9.612], [1.528, 0.127, 11.366], [3.89, 1.062, 5.346], [5.192, 7.603, 6.134], [2.55, 1.398, 11.398], [0.896, 4.622, 9.807], [3.261, 5.704, 9.125], [1.656, 5.95, 9.246], [2.062, 2.992, 5.698], [9.553, 6.292, 6.108], [6.739, 4.906, 8.507], [4.602, 10.347, 6.143], [10.162, 10.208, 6.575], [0.714, 2.523, 7.886], [4.682, 3.587, 5.261], [3.867, 2.398, 7.604], [7.877, 3.018, 13.322], [3.46, 1.397, 12.737], [0.279, 1.008, 5.778], [8.681, 2.023, 8.802], [8.573, 8.688, 9.44], [3.622, 2.554, 5.984], [4.427, 7.941, 10.115], [2.025, 2.959, 11.537], [7.518, 7.191, 12.032], [6.201, 0.14, 6.31], [4.479, 6.776, 8.977], [1.673, 7.274, 11.946], [0.163, 2.001, 10.383], [4.22, 1.172, 8.63], [3.374, 1.226, 10.005], [7.399, 4.626, 5.373], [4.439, 8.884, 5.436], [8.222, 4.952, 7.82], [5.248, 6.187, 5.339], [5.817, 1.394, 8.999], [1.017, 6.368, 7.815], [5.783, 4.693, 5.757], [9.318, 7.638, 8.443], [1.478, 7.131, 10.335], [8.712, 4.337, 12.906], [3.172, 7.769, 12.354], [3.324, 2.023, 14.349], [5.091, 9.57, 12.327], [8.778, 4.847, 6.274], [0.53, 8.414, 12.295], [7.301, 9.563, 6.813], [8.658, 9.953, 6.034], [9.562, 4.749, 14.238], [8.036, 5.624, 12.178], [10.303, 7.266, 7.199], [7.427, 1.51, 11.035], [10.142, 0.188, 8.13], [4.367, 7.405, 7.504], [7.215, 2.111, 9.563], [7.586, 9.566, 8.416], [0.325, 8.695, 6.545], [10.347, 1.604, 8.897], [0.586, 2.57, 6.27], [9.929, 3.79, 11.915], [6.732, 8.081, 6.411], [9.646, 9.589, 10.332], [8.185, 8.171, 13.109], [9.216, 9.584, 21.514], [5.716, 6.862, 21.713], [2.217, 8.336, 23.099], [6.199, 1.021, 17.722], [3.958, 1.94, 23.523], [0.463, 0.499, 21.993], [5.709, 4.332, 21.516], [0.463, 5.748, 22.0], [8.793, 6.153, 17.846], [5.718, 8.335, 23.103], [3.877, 8.354, 15.711], [1.327, 5.885, 12.669], [7.464, 0.498, 22.0], [1.701, 8.775, 17.762], [7.462, 1.937, 23.528], [2.969, 5.701, 15.05], [0.466, 9.631, 23.466], [2.214, 6.861, 21.711], [10.592, 3.428, 19.023], [9.095, 7.326, 19.452], [2.213, 1.612, 21.707], [2.544, 6.235, 17.79], [9.21, 3.084, 23.104], [2.393, 7.337, 19.353], [1.198, 8.565, 14.822], [6.855, 6.133, 15.103], [8.803, 5.979, 15.838], [8.812, 7.974, 15.605], [2.21, 3.084, 23.1], [7.469, 9.631, 23.476], [9.044, 1.12, 17.864], [7.452, 0.725, 19.938], [3.966, 7.192, 23.523], [9.465, 9.004, 18.372], [6.328, 9.036, 17.126], [5.586, 7.339, 19.443], [9.881, 9.14, 14.414], [2.183, 7.357, 16.166], [0.463, 1.937, 23.524], [3.964, 5.748, 21.998], [9.215, 6.862, 21.712], [7.176, 4.773, 18.338], [5.854, 2.067, 19.352], [9.213, 1.615, 21.71], [1.304, 4.886, 14.386], [7.44, 6.009, 19.951], [3.968, 9.634, 23.474], [0.467, 7.189, 23.527], [4.715, 2.87, 14.482], [9.298, 2.162, 19.609], [5.721, 9.582, 21.518], [5.714, 1.611, 21.714], [7.587, 3.241, 19.538], [9.217, 8.335, 23.1], [7.463, 5.747, 22.001], [10.88, 0.776, 19.796], [5.83, 6.225, 17.823], [3.963, 0.498, 21.997], [7.454, 4.38, 23.477], [2.22, 9.583, 21.513], [5.863, 7.126, 12.232], [5.71, 3.086, 23.102], [4.07, 1.209, 19.723], [7.83, 4.106, 16.525], [7.601, 9.967, 18.317], [9.205, 4.334, 21.519], [7.468, 7.188, 23.528], [2.211, 4.333, 21.517], [0.404, 10.427, 17.732], [0.456, 4.38, 23.473], [3.959, 4.383, 23.474], [10.059, 0.086, 15.782], [2.173, 2.692, 19.33], [0.473, 6.744, 19.883], [4.018, 10.256, 17.374], [4.075, 8.572, 19.092], [1.97, 1.125, 17.62], [6.009, 1.219, 12.828], [5.383, 3.63, 18.146], [6.331, 8.427, 14.943], [3.41, 0.647, 15.157], [3.967, 6.148, 19.98], [8.318, 1.887, 15.67], [8.995, 1.732, 12.035], [0.471, 6.026, 15.798], [2.011, 2.984, 14.5], [2.926, 9.465, 14.393], [7.128, 0.324, 14.588], [7.303, 8.471, 19.614], [5.053, 4.867, 15.879]]}, "run_times": ["melt and quench of 2 cells with the learned potential PET-MAD, 64 runs (162 atoms): 2,010 to 5,324 s each on 4 vCPUs (AMD EPYC, Intel Xeon).", "r²SCAN relaxation, 127 runs (162 atoms): 122 to 1,111 s each on 16 vCPUs (AMD EPYC, Intel Xeon).", "HSE06 single point, 4 runs (162 atoms): 418 to 564 s each on 16 vCPUs (AMD EPYC)."]}